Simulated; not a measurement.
{"formula": "Sc2O", "space_group": "P-3m1", "property": "electron–phonon coupling and superconductivity", "method": {"name": "An attempt at harmonic phonons and their coupling to the electrons by linear response in r²SCAN, without spin–orbit coupling, and then at the isotropic Eliashberg equations, with an assumed μ* of 0.13, the conventional value (arXiv:cond-mat/9604124), which we take at the phonons' root mean square energy", "program": "dft", "known_error": "In our tests on 39 superconductors it gave 0.3 to 5.5 times the measured transition temperature, and typically 1.3 times, on 20 its λ was typically 1.5 times the value inferred from experiment, and a few metals that hardly superconduct, or don't, got transitions of up to 12 K."}, "notes": ["The DFT code relaxed the crystal again in r²SCAN, where its volume is 1.2% larger and its cell's proportions change by 3%. Linear response gave its harmonic phonons and their coupling to the electrons, on a mesh that stands for a supercell 12 Å wide. The electrons' smearing of 0.4 eV, with which the phonons were calculated, can hide a weak charge-density wave. For the sums over the Fermi surface, the phonons and their coupling were interpolated onto a much denser mesh.", "Spin fluctuations are left out, and if they are strong here they would lower the transition, or remove it.", "The remaining notes are on the crystal's structure and ground state.", "Without a U, r²SCAN can turn an insulating oxide or halide with moments into a metal.", "r²SCAN can give a metal moments that are too large, or that the real one lacks, and can choose the wrong order."], "caution": "Some of these results are doubtful; see the notes after them.", "structure": {"cell": {"a": 3.179, "c": 5.276}, "sites": [["Sc", "2d", "1/3", "2/3", 0.2469], ["O", "1a", 0, 0, 0]], "relaxed_in": "r²SCAN", "starting_structure": "a calculated one from the Alexandria database"}, "values": {"electron_phonon_coupling_lambda": null, "superconducting_temperature_K": null}, "ground_state": {"method": "r²SCAN", "program": "dft", "energy_above_hull_meV_per_atom": 30, "magnetic_order": "antiferromagnetic"}, "notes_on_the_results": {"notes": ["No value is given. The ground state has moments, which a run in PBEsol didn't keep, and this calculation is of the crystal without them.", "The run's numbers follow all the same. They may be far off.", "Coupling: λ = 0.58, with 0.90 states per eV per atom at r²SCAN's Fermi level. The phonons that couple have a logarithmic mean of 26.1 meV and a root mean square of 29.9 meV, so λ⟨ω²⟩ = 522 meV². That product goes inversely as the mass of the atoms that move, so it weighs light atoms most, and compares the strength of scattering only between crystals of like masses. The highest phonon is 49.7 meV.", "Phonons under 24.9 meV give half of λ. By wavevector, the 40% of the zone that couples most strongly gives half. The three lowest of the 9 branches give 50%. By the atoms that move, Sc gives 0.44 and O gives 0.14.", "Transition: the isotropic Eliashberg equations give 4.0 K with an assumed repulsion of μ* = 0.13 at the phonons' root mean square energy, 6.0 K with 0.10 and 2.4 K with 0.16. McMillan's formula gives 4.4 K, and Allen and Dynes's 4.5 K.", "The anisotropic equations, which let the gap vary over the Fermi surface as it can in a clean crystal, and follow the density of states away from the Fermi level, give 5.6 K. At a quarter of that temperature, the middle 90% of the states at the Fermi level have gaps of 0.46 to 1.08 meV, a spread of 82% of their mean.", "The coupling makes the electrons 1 + λ = 1.58 times as heavy, and with that their heat capacity over the temperature is γ = 10.03 mJ/(mol K²) per formula unit. The bands alone give a plasma energy of E = 3.5 eV and a Fermi speed of v = 0.28 × 10⁶ m/s, in the mean over directions. Without defects, the London penetration depth is then ħc√(1 + λ)/E = 71 nm. Mitrović's fit gives a superconducting gap of Δ = 0.61 meV for the isotropic transition, and so a coherence length of ħv/(πΔ(1 + λ)) = 61.8 nm.", "With an eighth of the points on the mesh for the Fermi surface, λ comes out within 1%, and the transition within 0.1 K. The full mesh's density of states is within 3% of the converged one. The phonons' own mesh wasn't refined. At q = (0, 0, 0.5) and q = (0.5, 0, 0.5) in the reciprocal axes of the cell that is given, where a distortion would double the primitive cell, the phonons are merely interpolated, so an instability there could be missed.", "The remaining notes are on the crystal's structure and ground state.", "Another structure of this formula, one from OQMD in space group I4_1/amd, lies 30 meV per atom below the crystal."]}, "run_times": {"this_property": ["r²SCAN single point (3 atoms, 240 k-points): 4 s on 4 vCPUs (Intel Xeon).", "r²SCAN relaxation (3 atoms, 972 k-points, 7 steps): 10 s on 4 vCPUs (Intel Xeon).", "r²SCAN relaxation (3 atoms, 5,616 k-points, 4 steps): 10 s on 16 vCPUs (Intel Xeon).", "r²SCAN DFPT electron–phonon coupling with its ground state, Boltzmann resistivity and Eliashberg equations (3 atoms, 972 k-points, 36-point q-mesh, 18,432-point fine k- and q-mesh): 56 min on 16 vCPUs (Intel Xeon).", "Together these used 15 vCPU-hours."]}}